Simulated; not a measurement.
{"formula": "C11H16ClN5O2", "space_group": "Cc", "property": "effective masses", "method": {"name": "r²SCAN+rVV10 without spin–orbit coupling or phonons, as the bare bands' conductivity masses, averaged over each edge's carriers at 300 K", "program": "The DFT code and BoltzTraP2 26.3.1"}, "notes": ["A carrier's mass is the harmonic mean over directions.", "The distance to the next band is the least at one k-point, among the states within 0.1 eV of the edge.", "Values are capped at 50 mₑ. A heavier mass is only rough, and the interpolation's noise can make it far too light.", "Coordinates of k are in the reciprocal axes of the conventional cell.", "The remaining notes are on the crystal's structure and ground state.", "In a crystal of molecules, the gap in r²SCAN+rVV10 was typically 35 to 45% narrower than by G₀W₀ in our tests."], "structure": {"cell": {"a": 22.665, "b": 4.399, "c": 12.717, "beta": 108.68}, "sites": [["C", "4a", 0, -0.0121, 0], ["C", "4a", 0.0046, 0.1587, 0.2862], ["C", "4a", 0.0596, 0.2235, 0.3883], ["C", "4a", 0.1119, 0.1063, 0.0446], ["C", "4a", 0.1628, 0.4031, 0.1858], ["C", "4a", 0.2165, 0.1564, 0.0942], ["C", "4a", 0.2712, 0.1233, 0.4888], ["C", "4a", 0.3219, 0.0353, 0.4411], ["C", "4a", 0.331, 0.1391, 0.1594], ["C", "4a", 0.3808, 0.1988, 0.1055], ["C", "4a", 0.4463, 0.4659, 0.3934], ["H", "4a", 0.0004, 0.1702, 0.0579], ["H", "4a", 0.0027, 0.3261, 0.2219], ["H", "4a", 0.0099, 0.0684, 0.7539], ["H", "4a", 0.057, 0.4578, 0.4157], ["H", "4a", 0.1029, 0.1962, 0.3701], ["H", "4a", 0.2262, 0.1215, 0.4244], ["H", "4a", 0.2792, 0.3538, 0.5233], ["H", "4a", 0.3109, 0.1867, 0.8992], ["H", "4a", 0.3245, 0.2038, 0.38], ["H", "4a", 0.3279, 0.3329, 0.2107], ["H", "4a", 0.3437, 0.0636, 0.7122], ["H", "4a", 0.3748, 0.4258, 0.0677], ["H", "4a", 0.4025, 0.5034, 0.4098], ["H", "4a", 0.4263, 0.1894, 0.1692], ["H", "4a", 0.447, 0.2322, 0.3631], ["H", "4a", 0.4946, 0.2692, 0.0378], ["O", "4a", 0.3812, 0.9755, 0.0247], ["O", "4a", 0.4473, 0.3224, 0.8092], ["N", "4a", 0.0586, -0.0144, 0.9763], ["N", "4a", 0.108, 0.2994, 0.1257], ["N", "4a", 0.1647, 0.0324, 0.0259], ["N", "4a", 0.2186, 0.3461, 0.1797], ["N", "4a", 0.2705, 0.0916, 0.0755], ["Cl", "4a", 0.1615, 0.3444, 0.7915]], "relaxed_in": "r²SCAN+rVV10", "starting_structure": "a measured one from the Crystallography Open Database"}, "values": {"electron_mass_mₑ": 15, "electron_masses_by_direction_mₑ": {"along c": 5.4, "along b": "over 50", "normal to the bc plane": "over 50"}, "electron_density_of_states_mass_mₑ": 16, "effective_density_of_conduction_states_at_300_K_per_cm3": 1.6e+21, "conduction_bottom_at": "near k = (0, 0.35, 0)", "distance_to_the_next_conduction_band_eV": 0.0, "hole_mass_mₑ": 3.8, "hole_masses_by_direction_mₑ": {"along b": 1.4, "at 9° from [101]": 22, "at 23° from c": 39}, "hole_density_of_states_mass_mₑ": 5.5, "effective_density_of_valence_states_at_300_K_per_cm3": 3.3e+20, "valence_top_at": "near k = (0, 0.5, 0)", "distance_to_the_next_valence_band_eV": 0.0}, "ground_state": {"method": "r²SCAN+rVV10", "program": "dft", "energy_above_hull_meV_per_atom": 246, "magnetic_order": "none"}, "notes_on_the_results": {"notes": ["The conduction band comes within 0.02 eV of its bottom at a point near k = (0, 0.5, 0) too.", "Electrons, whose edge lies at a point near k = (0, 0.35, 0): 5.41 mₑ along c, 82 along b and 540 normal to the bc plane, with a harmonic mean of 15.1. Their band comes within 0.02 eV of that edge at a point near k = (0, 0.5, 0), where the gap counts as direct. Their density-of-states mass, with all bands and valleys, is 16.0 mₑ. At the edge's own wavevector, the next band lies 0.14 eV higher. Among the states within 0.1 eV of the edge, that vertical distance falls to zero.", "The remaining notes are on the crystal's structure and ground state.", "Its volume ends 8% smaller than in the measured structure from which it began. The calculation leaves out thermal and zero-point expansion."], "on_the_method": {"known_error": "We have no test on crystals of molecules or on bands as narrow as its electrons' and holes', whose masses depend strongly on the functional, and whose real carriers often hop as small polarons."}}, "run_times": {"this_property": ["r²SCAN+rVV10 single point with band energies, 6 runs (70 atoms, 20 k-points): from 16 s (bands at 2 k-points) to 5.2 min (bands at 320 k-points) on 16 vCPUs, summing to 13 min.", "BoltzTraP2, band interpolation and Boltzmann transport (70 atoms, 8 bands, 258 irreducible k-points): 5 s on 4 vCPUs (AMD EPYC).", "Together these used 3.5 vCPU-hours."]}}